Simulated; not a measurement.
{"formula": "Ti3O", "space_group": "P312", "property": "electric field gradients and quadrupole couplings", "method": {"name": "r²SCAN", "program": "dft", "known_error": "In our tests on 74 crystals, 83 quadrupole couplings of various elements lay typically 10% from the measured ones, and within 25% four times in five, though small ones can be far off."}, "notes": ["The gradients are for atoms at rest. Vzz is the tensor's principal value of largest size. A coupling is the size of eQVzz/h, for the isotope's tabulated quadrupole moment Q (Stone, IAEA, INDC(NDS)-0833, 2021). A site's number counts its element's sites in the structure's order.", "The remaining notes are on the crystal's structure and ground state.", "A real form can lie above another if it is made at high pressure or temperature. DFT can also misrank two forms, as r²SCAN puts rutile above anatase, and hcp Co above bcc."], "caution": "Some of these results are doubtful; see the notes after them.", "values": {"sites": {"Ti1": {"Vzz_1e21_V_per_m2": 1.57, "asymmetry": 0.78, "Vzz_axis": "at 77° to its shortest bond (to O)", "isotope": "49Ti", "quadrupole_coupling_size_MHz": 9.4, "highest_NQR_line_MHz": 1.88}, "Ti2": {"Vzz_1e21_V_per_m2": 1.07, "asymmetry": 0.27, "Vzz_axis": "at 58° to its shortest bond (to O)", "isotope": "49Ti", "quadrupole_coupling_size_MHz": 6.42, "highest_NQR_line_MHz": 1.37}, "Ti3": {"Vzz_1e21_V_per_m2": 1.56, "asymmetry": 0.85, "Vzz_axis": "at 74° to its shortest bond (to O)", "isotope": "49Ti", "quadrupole_coupling_size_MHz": 9.31, "highest_NQR_line_MHz": 1.84}, "O1": {"Vzz_1e21_V_per_m2": -0.59, "asymmetry": 0.0, "isotope": "17O", "quadrupole_coupling_size_MHz": 0.367, "highest_NQR_line_MHz": 0.11}, "O2": {"Vzz_1e21_V_per_m2": -0.5, "asymmetry": 0.0, "isotope": "17O", "quadrupole_coupling_size_MHz": 0.312, "highest_NQR_line_MHz": 0.094}, "O3": {"Vzz_1e21_V_per_m2": -0.62, "asymmetry": 0.0, "isotope": "17O", "quadrupole_coupling_size_MHz": 0.381, "highest_NQR_line_MHz": 0.114}, "O4": {"Vzz_1e21_V_per_m2": -0.58, "asymmetry": 0.0, "isotope": "17O", "quadrupole_coupling_size_MHz": 0.358, "highest_NQR_line_MHz": 0.107}}}, "structure": {"cell": {"a": 5.131, "c": 14.221}, "sites": [["Ti", "6l", 0.0066, 0.3339, 0.9117], ["Ti", "6l", 0.3334, 0.0052, 0.5787], ["Ti", "6l", 0.3338, 0.0062, 0.2447], ["O", "1a", 0, 0, 0], ["O", "1c", "1/3", "2/3", 0], ["O", "2g", 0, 0, 0.3332], ["O", "2i", "2/3", "1/3", 0.3331]], "relaxed_in": "r²SCAN", "starting_structure": "a calculated one from the Materials Project"}, "ground_state": {"method": "r²SCAN", "program": "dft", "energy_above_hull_meV_per_atom": 10, "magnetic_order": "none"}, "notes_on_the_results": {"notes": ["At O1, O2, O3 and O4, a coarser mesh of k-points may change the gradient by up to a quarter, or by 0.04 × 10²¹ V/m² where it is small.", "Where the asymmetry is near 1, Vzz's sign and axis say little.", "The remaining notes are on the crystal's structure and ground state.", "The crystal lies 10 meV per atom above another structure of this formula, one from our own calculations in space group Cmmm."]}, "run_times": {"this_property": ["r²SCAN single point with electric field gradients, 2 runs (24 atoms): 26 s (324 k-points) and 57 s (726 k-points) on 16 vCPUs."]}}